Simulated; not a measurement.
{"formula": "Cu2ZrSe2S", "space_group": "C2/m", "property": "refractive index and optical absorption", "method": {"name": "r²SCAN by independent particles, moved to HSE06's gap, without excitons, local fields, phonons or spin–orbit coupling", "program": "dft", "known_error": "In our tests on 54 crystals with direct gaps over 1.2 eV, it missed the refractive index measured below the gap by 3% on average, while Abbe numbers were about a quarter too high, and absorption near the edge was often only half the measured."}, "notes": ["The onsets share the error of HSE06's gap. In our tests on nine compounds of Cu with an early transition metal, HSE06 was usually too wide, by 0.3 eV on average, and in two such oxides of Ag it was within 0.25.", "Coordinates of k are in the reciprocal axes of the conventional cell.", "The remaining notes are on the crystal's structure and ground state.", "r²SCAN puts Cu's and Ag's filled d levels too high, so such a compound's gap is typically 0.6 to 1.1 eV too narrow, and can close."], "caution": "Some of these results are doubtful; see the notes after them.", "structure": {"cell": {"a": 19.306, "b": 3.839, "c": 6.833, "beta": 99.41}, "sites": [["Cu", "4i", 0.0487, 0, 0.1611], ["Cu", "4i", 0.2916, 0, 0.5632], ["Zr", "4i", 0.3537, 0, 0.9669], ["Se", "4i", 0.078, 0, 0.8173], ["Se", "4i", 0.2463, 0, 0.2172], ["S", "4i", 0.4096, 0, 0.6732]], "relaxed_in": "r²SCAN", "starting_structure": "a calculated one from the Open Quantum Materials Database"}, "values": {"refractive_index_at_long_wavelengths": 3.06, "electronic_permittivity": 9.39, "refractive_index_at_589_nm": 3.54, "refractive_index_at_589_nm_by_polarisation": {"along b": 3.45, "at 9° from a": 3.42, "nearly perpendicular to the ab plane": 3.75}, "birefringence_at_long_wavelengths": 0.175, "birefringence_at_589_nm": 0.322, "abbe_number": null, "onset_of_direct_absorption_at_1_per_μm_eV": 1.44, "onset_above_band_gap_eV": 0.34, "onset_of_direct_absorption_at_10_per_μm_eV": 2.06, "direct_absorption_at_589_nm_per_μm": 11, "efficiency_of_an_ideal_solar_cell_0.5_μm_thick_by_direct_absorption_percent": 22.8}, "ground_state": {"method": "r²SCAN", "program": "dft", "energy_above_hull_meV_per_atom": 9, "magnetic_order": "none"}, "notes_on_the_results": {"notes": ["Every transition is moved up by 0.59 eV, which makes the least direct gap 1.44 eV, as in HSE06. The band gap in HSE06 is 1.10 eV, and without phonons nothing is absorbed between the two.", "The transition across r²SCAN's least direct gap, at the zone-boundary point k = (0, 0, 0.5), is weak: its Kane energy 2|p|²/m is 0.05 eV, as a mean over polarisations. The first transition at that point whose mean Kane energy is 1 eV or more lies 0.80 eV higher.", "Some polarisation reaches 1 per μm at 1.44 eV, and at 1.68 eV all of them do, a spread of 0.24 eV. The first polarisation lies along b and the last at 9° from c, 90° apart.", "Up to 8 eV, the mean ε₂, smoothed by 0.1 eV, has peaks of 9.9 at 3.3 eV, 7.5 at 4.6 eV, 7.5 at 6.0 eV and 7.3 at 7.1 eV.", "Light of 589 nm lies above the direct gap, so the index there is the real part of a complex one, which we haven't tested and which can change fast with the wavelength. The mean index rises by 0.2464 from 656 to 486 nm, for an Abbe number of 10.3, which doesn't count, since the crystal absorbs at or near those wavelengths.", "Sunlight (AM1.5G) offers 44.3 mA/cm² above the band gap of 1.10 eV, of which a film 500 nm thick on a mirror, with no reflection at its front, absorbs 31.0 by direct transitions. With only the radiative loss of a perfect absorber with that gap, a film's efficiency would be 22.8%. With so indirect a gap a real film also absorbs with a phonon's help, as silicon does, and could be far more efficient.", "The remaining notes are on the crystal's structure and ground state.", "The crystal lies 9 meV per atom above another structure of this formula, one from OQMD in space group C2/m too but with its atoms arranged differently."]}, "run_times": {"this_property": ["HSE06 single point with band energies (12 atoms, 80 k-points, bands at 4 k-points): 38 s on 16 vCPUs (AMD EPYC).", "r²SCAN single point with independent-particle optics (12 atoms, 135 k-points, 146 bands, k·p interpolation between the k-points): 1.7 min on 4 vCPUs (AMD EPYC).", "r²SCAN single point with independent-particle optics (12 atoms, 135 k-points, 1 k-point for the optics, 28 empty bands): 42 s on 4 vCPUs (AMD EPYC).", "Together these used 20 vCPU-minutes."]}}